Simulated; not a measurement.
{"formula": "Sc8P3Se4S", "space_group": "R-3m", "property": "electric field gradients and quadrupole couplings", "method": {"name": "r²SCAN", "program": "dft", "known_error": "In our tests on 74 crystals, 83 quadrupole couplings of various elements lay typically 10% from the measured ones, and within 25% four times in five, though small ones can be far off."}, "notes": ["The gradients are for atoms at rest. Vzz is the tensor's principal value of largest size. A coupling is the size of eQVzz/h, for the isotope's tabulated quadrupole moment Q (Stone, IAEA, INDC(NDS)-0833, 2021). A site's number counts its element's sites in the structure's order."], "caution": "Some of these results are doubtful; see the notes after them.", "values": {"sites": {"Sc1": {"Vzz_1e21_V_per_m2": 0.16, "asymmetry": 0.0, "Vzz_axis": "along c", "isotope": "45Sc", "quadrupole_coupling_size_MHz": 0.855, "highest_NQR_line_MHz": 0.183}, "Sc2": {"Vzz_1e21_V_per_m2": 1.4, "asymmetry": 0.21, "Vzz_axis": "along its bonds to S and Se", "isotope": "45Sc", "quadrupole_coupling_size_MHz": 7.44, "highest_NQR_line_MHz": 1.59}, "P": {"Vzz_1e21_V_per_m2": -0.14, "asymmetry": 0.01}, "Se1": {"Vzz_1e21_V_per_m2": 1.57, "asymmetry": 0.0}, "Se2": {"Vzz_1e21_V_per_m2": 1.98, "asymmetry": 0.23}, "S": {"Vzz_1e21_V_per_m2": 0.0}}}, "structure": {"cell": {"a": 7.562, "c": 18.878}, "sites": [["Sc", "6c", 0, 0, 0.2417], ["Sc", "18h", 0.1641, 0.8359, 0.0917], ["P", "9d", 0.5, 0, 0.5], ["Se", "3a", 0, 0, 0], ["Se", "9e", 0.5, 0, 0], ["S", "3b", 0, 0, 0.5]], "relaxed_in": "r²SCAN", "starting_structure": "a calculated one from the Alexandria database"}, "ground_state": {"method": "r²SCAN", "program": "dft", "energy_above_hull_meV_per_atom": 11, "magnetic_order": "none"}, "notes_on_the_results": {"notes": ["At Sc1, a coarser mesh of k-points changes the gradient by 7%.", "At S, Vzz is under 0.005 in size, and is counted as zero.", "At P, Se1 and Se2, a coarser mesh of k-points may change the gradient by up to a quarter, or by 0.04 × 10²¹ V/m² where it is small."]}, "run_times": {"this_property": ["r²SCAN single point with electric field gradients, 2 runs (16 atoms): 9 s (7×7×7 k-mesh) and 14 s (9×9×9 k-mesh) on 16 vCPUs (AMD EPYC)."]}}